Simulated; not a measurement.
{"formula": "SrCaSi", "space_group": "P4/nmm", "property": "effective masses", "method": {"name": "r²SCAN without spin–orbit coupling or phonons, as the bare bands' conductivity masses, averaged over each edge's carriers at 300 K", "program": "The DFT code and BoltzTraP2 26.3.1", "known_error": "In our tests against HSE06 with spin–orbit coupling, r²SCAN's mean masses were 8% off for the electrons of 12 semiconductors and 13% off for the holes of nine, which were mostly too light."}, "notes": ["A carrier's mass is the harmonic mean over directions.", "The distance to the next band is the least at one k-point, among the states within 0.1 eV of the edge.", "Spin–orbit coupling splits a degenerate valence top, and can make the holes' density-of-states mass lighter."], "structure": {"origin_choice": 2, "cell": {"a": 4.928, "c": 7.738}, "sites": [["Sr", "2c", 0.25, 0.25, 0.3659], ["Ca", "2a", 0.75, 0.25, 0], ["Si", "2c", 0.25, 0.25, 0.772]], "relaxed_in": "r²SCAN", "starting_structure": "a calculated one from the Alexandria database"}, "values": {"electron_mass_mₑ": 0.44, "electron_masses_by_direction_mₑ": {"in the ab plane": 0.68, "along c": 0.26}, "electron_density_of_states_mass_mₑ": 0.75, "effective_density_of_conduction_states_at_300_K_per_cm3": 1.6e+19, "conduction_bottom_at": "M", "distance_to_the_next_conduction_band_eV": 0.0, "hole_mass_mₑ": 0.96, "hole_masses_by_direction_mₑ": {"in the ab plane": 0.71, "along c": 3.4}, "hole_density_of_states_mass_mₑ": 2.0, "effective_density_of_valence_states_at_300_K_per_cm3": 7.3e+19, "valence_top_at": "Γ", "distance_to_the_next_valence_band_eV": 0.0}, "ground_state": {"method": "r²SCAN", "program": "dft", "energy_above_hull_meV_per_atom": 52, "magnetic_order": "none"}, "notes_on_the_results": {"notes": ["Two bands meet at the conduction bottom, to within 5 meV.", "Two bands meet at the valence top, to within 5 meV.", "The remaining notes are on the crystal's structure and ground state.", "The crystal lies 52 meV per atom above another structure of this formula, a measured one (COD 1528697) in space group Pnma.", "At its size, the gap in r²SCAN is typically 20 to 40% too narrow, by our tests, and can be under half the real one."]}, "run_times": {"this_property": ["r²SCAN single point with band energies, 3 runs (6 atoms, 128 k-points): from 6 s (bands at 1 k-point) to 12 s (bands at 176 k-points) on 4 vCPUs (AMD EPYC), summing to 29 s.", "r²SCAN single point with band energies, 4 runs (6 atoms, 128 k-points): from 6 s (bands at 250 k-points) to 7 s (bands at 320 k-points) on 16 vCPUs (AMD EPYC), summing to 25 s.", "BoltzTraP2, band interpolation and Boltzmann transport (6 atoms, 6 bands, 670 irreducible k-points): 21 s on 4 vCPUs (AMD EPYC).", "Together these used 10 vCPU-minutes."]}}